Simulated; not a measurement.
{"formula": "Fe2B", "space_group": "I4/mcm", "property": "relaxed structure and formation energy", "method": {"name": "r²SCAN", "program": "dft", "known_error": "On magnetic metals in our tests, it missed measured formation enthalpies by 0.08 eV per atom and volumes by 2% on average."}, "notes": ["A learned potential took the relaxation's first steps, and DFT finished it. No distortion of lower symmetry was looked for, except any that an order of spins or orbitals brings, so the crystal may be unstable against one.", "The hull is built from a list of measured and predicted phases of these elements, in the same method. Most of those were relaxed by a learned potential and then loosely by DFT, which in a few left the potential's cell as it was.", "In our tests the cohesive energies of 22 transition metals missed by 0.4 eV per atom on average, and a compound carries its elements' errors in proportion.", "The states at the Fermi level are averaged over about 0.1 eV.", "The formation energy is relative to ferromagnetic bcc Fe and α-rhombohedral B.", "r²SCAN puts the magnetic metals Cr, Fe and Co too low in energy beside many of their compounds, so one that has been made can seem unstable, most of all where that element is among its competing phases. In our tests, the formation energies of CoSb, Co₂P, Zr₂Co, HfCo₂, FeGe, FeSi and Cr₃Si lay about 0.1 to 0.2 eV per atom above measured ones, but those of Pt's alloys with Cr or Fe (CrPt₃, FePt, FePt₃ and Fe₃Pt) lay about as far below.", "r²SCAN can give a metal moments that are too large, or that the real one lacks, and can choose the wrong order."], "caution": "Some of these results are doubtful; see the notes after them.", "values": {"formation_energy_eV_per_atom": -0.243, "energy_above_hull_meV_per_atom": 0, "cohesive_energy_eV_per_atom": 5.42, "band_gap_eV": 0.0, "states_at_fermi_level_per_eV_per_atom": 0.5, "unenhanced_sommerfeld_coefficient_mJ_per_K2_per_mol_of_atoms": 1.18, "density_g_per_cm3": 7.41, "volume_Å3_per_atom": 9.15, "magnetic_order": "ferromagnetic", "kind_of_order_is_decided_in_this_method": true, "net_moment_μB_per_formula_unit": 4.64, "dimensions_of_bonding": 3, "is_polar": false, "nearest_neighbours_Å": {"B–B": 2.12, "Fe–B": 2.17}, "neighbours": {"Fe": "4 B at 2.17 Å and 11 Fe at 2.42 to 2.72 Å", "B": "2 B at 2.12 Å and 8 Fe at 2.17 Å"}, "lowest_mixture_of_other_formulas": [{"formula": "Fe5B2", "space_group": "Cmmm", "share_of_atoms": 0.583, "formation_energy_eV_per_atom": -0.188, "structure_is_from": "Alexandria"}, {"formula": "Fe3B2", "space_group": "P4/mbm", "share_of_atoms": 0.417, "formation_energy_eV_per_atom": -0.254, "structure_is_from": "OQMD"}], "energy_above_that_mixture_meV_per_atom": -28}, "measured": ["Measured at an unlisted temperature: a = 5.109 Å and c = 4.249 Å (Anisotropy in single-crystal refractory compounds, Proceedings of an international symposium 1, 3, 1968; COD 1511153). The relaxed volume is 1.0% smaller. In the measured cell, the relaxed fractional coordinates put every atom within 0.02 Å of its measured place.", "The measured enthalpy of formation is −0.231 eV per atom, at 298 K, taken here to be of the form with space group I4/mcm (quoted by Bialon et al., arXiv:1104.2136, 2011).", "The measured magnetic order is ferromagnetic, down to 2 K, by magnetometry, on a single crystal (Lamichhane et al., arXiv:2007.15113, 2020).", "The measured net moment is 3.8 μB per formula unit, at a low temperature, by magnetometry, on a single crystal (Lamichhane et al., arXiv:2007.15113, 2020).", "The measured Curie temperature is 1015 K (quoted by Lamichhane et al., arXiv:2007.15113, 2020).", "The measured direction of the moments is in the basal plane, below 593 K, from magnetisation curves, on a single crystal (Edström et al., arXiv:1502.05916, 2015).", "The measured hardness is 13.1 GPa, a Vickers hardness (quoted by Akopov, thesis, 2018).", "A measured enthalpy of formation is usually for about 298 K, and from the elements in their standard states. It includes zero-point motion and the heat that the compound and its elements take up from 0 K, which a calculated formation energy leaves out.", "A real order can be non-collinear, or repeat over a longer distance than any of the few arrangements that are calculated.", "A measured moment includes the orbital part, which a calculation without spin–orbit coupling leaves out.", "Measured: Sommerfeld coefficient 3.547 mJ/(K²·mol of atoms).", "Measured: band gap 0 eV (a metal, no gap).", "Measured: density 7.3 g/cm³ (298 K).", "Measured: density 7.336 g/cm³ (X-ray).", "Measured: density 7.43 g/cm³.", "Measured: formation enthalpy -17 kcal/mol (298 K).", "Measured: formation enthalpy -71.2 kJ/mol (tetragonal).", "Measured: net moment 1.27 μB/atom (at a low temperature, by magnetometry, on a single crystal).", "Measured: saturation moment per atom 1.27 μB (CuAl2 type).", "Measured: volume 9.24 Å³/atom (diffraction)."], "structure": {"cell": {"a": 5.095, "c": 4.231}, "sites": [["Fe", "8h", 0.1676, 0.6676, 0], ["B", "4a", 0, 0, 0.25]], "relaxed_in": "r²SCAN", "before_relaxation": {"source": "a measured one from the Crystallography Open Database", "space_group": "I4/mcm", "cell": {"a": 5.109, "c": 4.249}, "sites": [["Fe", "8h", 0.1661, 0.6661, 0], ["B", "4a", 0, 0, 0.25]]}}, "notes_on_the_results": {"notes": ["Learned potentials relaxed some other structures of this formula and put them higher, and DFT didn't calculate them, so one may still be lower.", "The relaxed crystal is itself among the listed phases, one from the Materials Project, and the Materials Project or the COD lists a sample in its space group."]}, "run_times": {"relaxation_and_ground_state": ["r²SCAN single point, 11 runs: from 5 s (6 atoms, 768 k-points, light settings) to 30 s (6 atoms, 12×12×12 k-mesh, spin-polarised) on 4 vCPUs (AMD EPYC), summing to 3.1 min.", "r²SCAN single point, 2 runs (spin-polarised): 13 s (12 atoms, 768 k-points) and 15 s (24 atoms, 192 k-points, light settings) on 16 vCPUs (AMD EPYC).", "r²SCAN relaxation, 3 runs (spin-polarised): from 39 s (6 atoms, 9×9×9 k-mesh, 8 steps) to 50 s (12 atoms, 350 k-points, 8 steps) on 16 vCPUs (AMD EPYC), summing to 2.2 min.", "r²SCAN single point with band energies (6 atoms, 12×12×12 k-mesh, bands at 349 k-points, spin-polarised): 19 s on 16 vCPUs (AMD EPYC).", "Together these used 60 vCPU-minutes."]}}